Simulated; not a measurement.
{"formula": "BaGeTeO6", "space_group": "P-6c2", "property": "point defect", "of": {"defect": "Ni on Te's site"}, "method": {"name": "HSE06 supercell at one k-point, with the atoms held where r²SCAN left them after a search in PBEsol, and corrected for its size", "program": "VASP 6.6.1, with our DFT code for the band gap and the permittivities, and pydefect 0.10.1 for the correction", "known_error": "Twelve levels of V to Ni in five semiconductors, none an oxide or halide, lay 0.2 eV too near the valence band on average and up to 0.75."}, "notes": ["Charges from +2 to −4 were calculated, in a supercell of 72 atoms whose images lie 10.2 Å apart. There, at one mean-value k-point, away from Γ, VASP relaxed 32 defect structures with PBEsol, and then, with r²SCAN, the best at each charge that the defect held. A relaxation stops, often at its first step in the second functional, once it is predicted to gain under 4 meV more in the first or 8 meV in the second, and that gain is counted. One that runs out of steps may have up to 50 meV left. The size correction (after Kumagai and Oba) uses a static permittivity of 7.7 to 9.7 by axis.", "VASP then ran HSE06 on seven of the defect's structures and on the perfect cell, with the atoms held. Those are the states that were stable in r²SCAN or might become so, with any other spin that lay lowest in PBEsol but that neither of the two could hold, and the hybrid hasn't tested any other charge. The valence-band top is the perfect cell's highest level, moved by r²SCAN's step from its k-point to the true top, and the gap of 4.9 eV is HSE06's by our DFT code. These values leave out spin–orbit coupling, which hardly changes the ground state's gap.", "Only the nearest neighbours are listed, so longer bonds may be left out.", "The remaining notes are on the crystal's structure and ground state.", "The gap in r²SCAN is typically 20 to 30% too narrow, by our tests."], "caution": "Some of these results are doubtful; see the notes after them.", "values": {"host_band_gap_eV": 4.95, "stable_charges": [1, 0, -1, -2, -3], "further_charges_may_be_stable": true, "transition_levels": [{"charges": "+1/0", "above_valence_band_eV": 0.85, "below_conduction_band_eV": 4.1}, {"charges": "0/-1", "above_valence_band_eV": 1.39, "below_conduction_band_eV": 3.56}, {"charges": "-1/-2", "above_valence_band_eV": 2.12, "below_conduction_band_eV": 2.82}, {"charges": "-2/-3", "above_valence_band_eV": 4.49, "below_conduction_band_eV": 0.46}]}, "structure": {"cell": {"a": 5.109, "c": 11.669}, "sites": [["Ba", "2b", 0, 0, 0.25], ["Ge", "2c", "1/3", "2/3", 0], ["Te", "2e", "2/3", "1/3", 0], ["O", "12l", 0.0039, 0.3885, 0.093]], "relaxed_in": "r²SCAN", "starting_structure": "a calculated one from the Open Quantum Materials Database"}, "ground_state": {"method": "r²SCAN", "program": "our DFT code", "energy_above_hull_meV_per_atom": 0, "magnetic_order": "none"}, "notes_on_the_results": {"notes": ["The study in r²SCAN has these doubts. At a charge of +2, but for the move of the valence-band top to HSE06's, holes are bound hardly more deeply than in the perfect crystal, if at all, and may lie on the host. So that charge isn't counted. Whether a charge more positive than +1 is stable isn't known, since that turns on an energy that this method can't give. The hybrid ran only on its structures, so a level beside a charge of +2 isn't settled here either.", "As the Fermi level rises through the gap, the defect's charge goes from +1 to 0, then −1, then −2, then −3. (+1/0) lies 0.85 eV above the valence-band top and 4.10 eV below the conduction-band bottom. (0/−1) lies 1.39 eV above the valence-band top and 3.56 eV below the conduction-band bottom. (−1/−2) lies 2.12 eV above the valence-band top and 2.82 eV below the conduction-band bottom. (−2/−3) lies 4.49 eV above the valence-band top and 0.46 eV below the conduction-band bottom.", "Counting from the valence-band top, the study from r²SCAN's energies, in the same gap, has (+2/+1) at 0.38 eV; (+1/0) at 0.86 eV; (0/−1) at 1.72 eV; (−1/−2) at 2.65 eV. Not all of that study's levels are settled.", "At a charge of −3, with one unpaired electron and 78% of the atoms' spin on one Ni, it has 6 O at 1.88 to 2.11 Å, where Te had 6 O at 1.93 Å. At a charge of −2, it has 6 O at 1.88 Å, where Te had 6 O at 1.93 Å. At a charge of −1, with one unpaired electron and 58% of the atoms' spin on two O, it has 6 O at 1.84 to 1.90 Å, where Te had 6 O at 1.93 Å. At a charge of 0, with two unpaired electrons and 81% of the atoms' spin on four O and one Ni, it has 6 O at 1.85 Å, where Te had 6 O at 1.93 Å. At a charge of +1, with three unpaired electrons and 84% of the atoms' spin on five O and one Ni, it has 6 O at 1.84 Å, where Te had 6 O at 1.93 Å.", "At a charge of +2, HSE06 leaves a force of 2.6 eV/Å, net of any in the perfect cell, on an atom of a localised state that misses being stable by 0.37 eV, so that state might gain up to some tenths of an eV by relaxing.", "At a charge of −2 and −4 at least one starting structure didn't settle, or rearranged the whole cell, and is left out. Where Ni has a partly filled d or f shell, its levels are less sure, since its structures and spins come from semilocal functionals, and a hybrid too can misplace such a shell.", "In the study in r²SCAN, the last hole at a charge of +1 is bound hardly more deeply, if at all, than one that traps itself in the perfect crystal, which gains 0.85 eV with its self-interaction avoided. So it may belong or pass to the host, and that charge may not be stable. In the study in r²SCAN, the last electron at a charge of −3 is bound hardly more deeply, if at all, than one that traps itself in the perfect crystal, which gains 0.46 eV with its self-interaction avoided. So it may belong or pass to the host, and that charge may not be stable. HSE06 often makes so wide a gap too narrow, by a few tenths of an eV or, in the widest, by over 2 eV, so levels may lie further from one edge or both than is given, and one just inside the true gap may be missed."]}, "run_times": {"this_property": ["Our DFT code, r²SCAN single point (18 atoms, 50 k-points): 15 s on 4 vCPUs (AMD EPYC).", "Our DFT code, HSE06 single point with band energies (18 atoms, 32 k-points, bands at 1 k-point): 45 s on 16 vCPUs (AMD EPYC).", "Our DFT code, r²SCAN single point with band energies (18 atoms, 108 k-points, bands at 4 k-points): 20 s on 4 vCPUs (AMD EPYC).", "Our DFT code, r²SCAN DFPT Γ-point phonons, permittivity and Born charges with their ground state (18 atoms, 50 k-points, further k-points of its own for the field's response): 74 s on 16 vCPUs (Intel Xeon).", "pydefect, finite-size charge corrections, 38 runs: 2 to 3 s each on 4 vCPUs, summing to 1.7 min.", "Its runs, timed or not, include those on the perfect crystal, and the semilocal search for the defect's structures."]}}